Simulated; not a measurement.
{"formula": "CsCrUO6(OH)·H2O", "space_group": "P2_1/c", "property": "effective masses", "method": {"name": "r²SCAN without spin–orbit coupling or phonons, as the bare bands' conductivity masses, averaged over each edge's carriers at 300 K", "program": "The DFT code and BoltzTraP2 26.3.1"}, "notes": ["A carrier's mass is the harmonic mean over directions.", "The distance to the next band is the least at one k-point, among the states within 0.1 eV of the edge.", "A density-of-states mass gives the effective density of states at 300 K, and can lie under the conductivity mass where a band isn't parabolic.", "Values are capped at 50 mₑ. A heavier mass is only rough, and the interpolation's noise can make it far too light.", "In reality an actinide's 5f bands are much changed by spin–orbit coupling and by correlation, which are left out, so the figures for any edge that is made of them are only a rough guide.", "Coordinates of k are in the reciprocal axes of the conventional cell.", "The remaining notes are on the crystal's structure and ground state.", "Where empty 5f levels set the gap, that in r²SCAN can be far narrower than a hybrid functional's, and we haven't tested it against measurement.", "With spin–orbit coupling a gap in r²SCAN is usually too narrow, so it needn't be nearer the real one than the gap without."], "caution": "Some of these results are doubtful; see the notes after them.", "structure": {"cell": {"a": 8.373, "b": 11.789, "c": 9.37, "beta": 111.95}, "sites": [["Cs", "4e", 0.0791, 0.2107, 0.4795], ["Cr", "4e", 0.3118, 0.6428, 0.4857], ["U", "4e", 0.4761, 0.5755, 0.1786], ["O", "4e", 0.0445, 0.5948, 0.7677], ["O", "4e", 0.1183, 0.6164, 0.3714], ["O", "4e", 0.2794, 0.5003, 0.1418], ["O", "4e", 0.3288, 0.1535, 0.2874], ["O", "4e", 0.3097, 0.7431, 0.0869], ["O", "4e", 0.3883, 0.5347, 0.6024], ["O", "4e", 0.4138, 0.5836, 0.9091], ["O", "4e", 0.4355, 0.6702, 0.3865], ["H", "4e", 0.0067, 0.0235, 0.7789], ["H", "4e", 0.1684, 0.582, 0.8099], ["H", "4e", 0.4328, 0.6586, 0.8754]], "relaxed_in": "r²SCAN", "starting_structure": "a measured one from the Crystallography Open Database"}, "values": {"electron_mass_mₑ": 8.8, "electron_masses_by_direction_mₑ": {"along b": 4.1, "along c": 11, "normal to the bc plane": "over 50"}, "electron_density_of_states_mass_mₑ": 12, "effective_density_of_conduction_states_at_300_K_per_cm3": 1.1e+21, "conduction_bottom_at": "near k = (0.58, 0, −0.24)", "distance_to_the_next_conduction_band_eV": 0.0, "hole_mass_mₑ": 17, "hole_masses_by_direction_mₑ": {"at 6° from a": 14, "along b": 18, "at 6° from the normal to the ab plane": 22}, "hole_density_of_states_mass_mₑ": 11, "effective_density_of_valence_states_at_300_K_per_cm3": 9.7e+20, "valence_top_at": "zone-boundary point k = (0.5, 0, 0)", "distance_to_the_next_valence_band_eV": 0.0}, "ground_state": {"method": "r²SCAN", "program": "dft", "energy_above_hull_meV_per_atom": 0, "magnetic_order": "none"}, "notes_on_the_results": {"notes": ["The conduction band comes within 0.02 eV of its bottom at the zone-boundary point k = (0.5, 0, 0) too.", "Electrons, whose edge lies at a point near k = (0.58, 0, −0.24): 4.07 mₑ along b, 11.1 along c and over 330 normal to the bc plane, with a harmonic mean of 8.84. Their band comes within 0.02 eV of that edge at the zone-boundary point k = (0.5, 0, 0), where the gap counts as direct. Their density-of-states mass, with all bands and valleys, is 12.1 mₑ. At the edge's own wavevector, the next band lies 0.09 eV higher. Among the states within 0.1 eV of the edge, that vertical distance falls to zero.", "The remaining notes are on the crystal's structure and ground state.", "The ground state's band edges weren't searched for again with spin–orbit coupling, so its gap with that may be too wide."], "on_the_method": {"known_error": "We have no test on bands as narrow as its electrons' and holes', whose masses depend strongly on the functional, and whose real carriers often hop as small polarons."}}, "run_times": {"this_property": ["r²SCAN single point with band energies, 6 runs (56 atoms, 12 k-points): from 13 s (bands at 2 k-points) to 2.2 min (bands at 320 k-points) on 16 vCPUs (AMD EPYC), summing to 8.6 min.", "BoltzTraP2, band interpolation and Boltzmann transport (56 atoms, 28 bands, 434 irreducible k-points): 5 s on 4 vCPUs (Intel Xeon).", "Together these used 2.3 vCPU-hours."]}}